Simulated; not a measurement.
{"formula": "Y3Ir2Ga2", "space_group": "Pbcm", "property": "electric field gradients and quadrupole couplings", "method": {"name": "r²SCAN", "program": "dft", "known_error": "These runs use's own PAW data, which differ from the ground state's."}, "notes": ["The gradients are for atoms at rest. Vzz is the tensor's principal value of largest size. A coupling is the size of eQVzz/h, for the isotope's tabulated quadrupole moment Q (Stone, IAEA, INDC(NDS)-0833, 2021). A site's number counts its element's sites in the structure's order.", "Spin–orbit coupling is left out, which can move the gradients at and beside Ir. In our tests it moved some heavy elements' by next to nothing, and Bi's in Bi₂Se₃ by over half."], "caution": "Some of these results are doubtful; see the notes after them.", "values": {"sites": {"Y1": {"Vzz_1e21_V_per_m2": 6.13, "asymmetry": 0.49}, "Y2": {"Vzz_1e21_V_per_m2": -7.86, "asymmetry": 0.76}, "Ir": {"Vzz_1e21_V_per_m2": 35.1, "asymmetry": 0.34, "Vzz_axis": "at 88° to its shortest bond (to Ga)", "isotope": "191Ir", "quadrupole_coupling_size_MHz": 692, "highest_NQR_line_MHz": 353}, "Ga1": {"Vzz_1e21_V_per_m2": -7.02, "asymmetry": 0.28, "isotope": "69Ga", "quadrupole_coupling_size_MHz": 29.0, "highest_NQR_line_MHz": 14.7}, "Ga2": {"Vzz_1e21_V_per_m2": 7.26, "asymmetry": 0.41, "isotope": "69Ga", "quadrupole_coupling_size_MHz": 30.0, "highest_NQR_line_MHz": 15.4}}}, "structure": {"cell": {"a": 5.548, "b": 7.779, "c": 13.641}, "sites": [["Y", "4d", 0.121, 0.238, 0.25], ["Y", "8e", 0.3495, 0.6016, 0.0983], ["Ir", "8e", 0.1489, 0.5347, 0.5932], ["Ga", "4c", 0.1315, 0.25, 0], ["Ga", "4d", 0.378, 0.8951, 0.25]], "relaxed_in": "r²SCAN", "starting_structure": "a calculated one from the Alexandria database"}, "ground_state": {"method": "r²SCAN", "program": "dft", "energy_above_hull_meV_per_atom": 0, "magnetic_order": "none"}, "notes_on_the_results": {"notes": ["By Löwdin's projections in the DFT code, Ir's d orbitals hold 8.15 electrons, and dxy + dx²−y² − (dxz + dyz)/2 − dz² is −0.13, with z along the axis of Vzz. These counts move charge from anions to cations, so they compare only between sites with like neighbours, and to about 0.03 electron. A positive imbalance makes Vzz more positive, but uneven p orbitals, which aren't counted, often outweigh it.", "The gradient at Ir is less sure than the known error says.", "At Y1, Y2, Ga1 and Ga2, a coarser mesh of k-points may change the gradient by up to a quarter, or by 0.04 × 10²¹ V/m² where it is small."]}, "run_times": {"this_property": ["r²SCAN single point with electric field gradients (28 atoms, 180 k-points): 2.7 min on 4 vCPUs (Intel Xeon).", "r²SCAN single point with electric field gradients on a coarser k-mesh as a check (28 atoms, 108 k-points): 1.7 min on 4 vCPUs (Intel Xeon).", "r²SCAN single point (28 atoms, 168 k-points): 24 s on 16 vCPUs (AMD EPYC).", "Together these used 24 vCPU-minutes."]}}